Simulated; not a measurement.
{"formula": "La4Sn2P", "space_group": "C2/m", "property": "Mössbauer parameters", "of": {"nucleus": "119Sn"}, "method": {"name": "r²SCAN", "program": "dft", "known_error": "In our tests its isomer shifts missed 27 measured ones by 0.12 mm/s on average, and its splittings were typically a quarter off, and too large for tin(II)."}, "notes": ["The parameters are for atoms at rest. Velocities are for the γ ray of 23.87 keV. The splitting has the sign of eQVzz, for the excited level's tabulated quadrupole moment Q of −132 mb (Stone, IAEA, INDC(NDS)-0833, 2021).", "The hyperfine field rests on the calculated magnetic order, leaves out its orbital and dipolar parts, and isn't given as a value. At Sb in Pd₂MnSb it was 15% too large (Phys. Rev. C 13, OSTI 7362589).", "The isomer shift is against CaSnO₃ or SnO₂, from the density at the nucleus by a straight line that is fitted to the measured shifts of 27 sites. How well it ranks similar crystals hasn't been tested.", "Spin–orbit coupling is left out, which can move the gradients at and beside Sn. In our tests it moved some heavy elements' by next to nothing, and Bi's in Bi₂Se₃ by over half.", "The gradients are those of the magnetic state, whose order, uneven filling of the orbitals or slight distortion can give a site a gradient or an asymmetry that the structure's symmetry forbids.", "The remaining notes are on the crystal's structure and ground state.", "r²SCAN can give a metal moments that are too large, or that the real one lacks, and can choose the wrong order."], "caution": "The crystal's structure or ground state is in some doubt; see the notes after the results.", "structure": {"cell": {"a": 12.403, "b": 4.654, "c": 9.165, "beta": 122.4}, "sites": [["La", "4i", 0.0887, 0, 0.3678], ["La", "4i", 0.329, 0, 0.9256], ["Sn", "4i", 0.3712, 0, 0.3384], ["P", "2a", 0, 0, 0]], "relaxed_in": "r²SCAN", "starting_structure": "a calculated one from the Alexandria database"}, "values": {"sites": {"Sn": {"isomer_shift_mm_per_s": 1.91, "quadrupole_splitting_mm_per_s": -1.59, "Vzz_1e21_V_per_m2": 18.6, "asymmetry": 0.45, "Vzz_axis": "towards a neighbouring Sn", "contact_hyperfine_field_T": null}}}, "ground_state": {"method": "r²SCAN", "program": "dft", "energy_above_hull_meV_per_atom": 74, "magnetic_order": "ferromagnetic", "kind_of_order_is_decided_in_this_method": false}, "notes_on_the_results": {"notes": ["At Sn the calculation gives a contact hyperfine field of +1.3 T, counted as positive along the crystal's net spin moment.", "By Löwdin's projections, Sn's valence shell holds 1.38 s and 3.09 p electrons, of which the p orbital along the axis of Vzz holds 0.84 electrons, and the two across it 1.12 each on average. These counts move charge from anions to cations, so they compare only between sites with like neighbours, and to about 0.03 electron. In our tests such counts followed large changes of a gradient, but not always those of about 10%. In a few test crystals an s electron was worth about +3.6 mm/s of shift, and a p electron −0.4.", "The remaining notes are on the crystal's structure and ground state.", "The magnetic order is undecided, since a rougher run with opposed spins, which are slight within the atomic spheres, ended near or below parallel spins and wasn't followed up."]}, "run_times": {"this_property": ["r²SCAN single point with electric field gradients, 2 runs (7 atoms, spin-polarised): 85 s (882 k-points) and 2.2 min (1,944 k-points) on 16 vCPUs (AMD EPYC).", "r²SCAN single point (7 atoms, 450 k-points, spin-polarised): 41 s on 16 vCPUs (AMD EPYC).", "Together these used 68 vCPU-minutes."]}}